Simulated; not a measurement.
{"material": "amorphous Si₂₅As₅Se₇₀", "nominal_atomic_percent": {"As": 5.0, "Se": 70.0, "Si": 25.0}, "how_its_cells_were_made": "A learned potential (a NEP) cooled 6 melts of about 100 atoms (starting temperature 1200 K) at 0.7 K/ps, under 0.3 GPa, and another, PET-MAD, annealed them. VASP, in r²SCAN+rVV10 without spin, then relaxed each glass's atoms and volume at 0 K. The melts were cooled under a load, which was chosen to bring six trial glasses near their measured densities. So fast a quench leaves more disorder than a real glass has, and the composition may really crystallise or unmix.", "cell": "Number 6 of 6. One cell's values scatter about the glass's.", "atoms_in_the_cell": {"As": 6, "Se": 71, "Si": 25}, "structure": {"method": "A learned potential's quench, last relaxed in r²SCAN+rVV10 by our DFT code.", "cubic_cell_side_angstrom": 14.776, "positions_angstrom": {"As": [[11.91, 10.3, 9.88], [6.16, 3.99, 8.33], [14.02, 6.82, 3.96], [11.39, 12.41, 3.87], [11.73, 2.42, 8.78], [4.94, 4.77, 2.13]], "Se": [[5.06, 12.23, 3.38], [3.54, 9.02, 3.95], [13.33, 8.79, 0.7], [1.14, 4.21, 3.02], [0.07, 8.99, 7.03], [6.49, 1.94, 7.06], [9.97, 0.9, 2.42], [9.24, 2.76, 12.23], [6.94, 7.0, 10.94], [5.36, 5.64, 4.37], [14.06, 5.36, 2.03], [0.6, 5.77, 12.89], [3.24, 6.06, 10.14], [4.47, 9.62, 10.22], [10.01, 0.26, 5.86], [12.1, 0.8, 13.79], [11.77, 4.44, 13.97], [8.68, 5.27, 1.45], [0.04, 12.95, 9.82], [1.47, 2.96, 0.09], [3.2, 14.37, 0.82], [4.67, 11.2, 6.9], [4.09, 2.56, 2.78], [3.52, 0.11, 5.52], [11.39, 14.4, 10.25], [6.78, 0.56, 3.9], [6.42, 12.81, 6.79], [4.06, 7.42, 13.03], [14.67, 5.67, 9.05], [0.52, 8.72, 10.7], [0.62, 5.25, 5.15], [12.86, 3.14, 10.79], [12.53, 12.43, 7.23], [8.0, 9.62, 8.45], [10.6, 11.52, 8.23], [8.39, 6.17, 14.04], [9.45, 10.92, 0.03], [3.74, 10.47, 0.07], [5.88, 7.69, 1.35], [1.88, 2.76, 11.28], [8.77, 7.48, 7.78], [8.84, 13.16, 11.95], [5.13, 13.22, 12.43], [11.98, 4.6, 7.66], [8.98, 12.18, 3.64], [7.06, 3.64, 1.67], [5.63, 3.25, 10.58], [13.65, 1.25, 7.81], [8.55, 4.16, 8.73], [7.06, 13.93, 0.49], [3.85, 0.23, 9.29], [12.47, 12.01, 12.92], [2.4, 8.43, 7.01], [3.11, 3.23, 7.74], [9.32, 3.82, 4.9], [11.95, 8.22, 8.66], [5.25, 7.33, 7.61], [12.18, 12.39, 1.56], [10.55, 6.14, 11.01], [5.02, 2.0, 13.84], [11.96, 10.06, 4.12], [4.33, 5.12, 13.47], [12.64, 2.73, 4.42], [10.22, 9.61, 11.46], [11.73, 6.56, 4.8], [0.12, 14.41, 11.68], [7.29, 10.41, 13.9], [1.57, 10.31, 13.88], [0.66, 10.71, 2.74], [6.98, 9.1, 4.61], [2.0, 7.36, 1.38]], "Si": [[5.11, 10.43, 4.79], [14.18, 7.88, 8.87], [8.85, 14.41, 3.99], [10.52, 1.94, 4.37], [11.47, 4.4, 5.45], [10.24, 11.5, 12.73], [13.21, 10.48, 2.26], [11.5, 2.64, 12.56], [3.48, 7.97, 8.93], [6.24, 8.47, 9.32], [5.47, 13.8, 4.96], [8.67, 6.21, 9.71], [3.64, 2.44, 9.86], [2.24, 4.2, 13.06], [7.13, 12.63, 13.39], [5.42, 7.78, 3.61], [3.42, 1.88, 0.7], [13.11, 14.05, 8.77], [9.84, 4.9, 12.82], [1.11, 6.5, 10.79], [5.09, 14.52, 14.3], [12.69, 14.14, 12.13], [0.78, 9.27, 0.98], [4.3, 1.31, 7.3], [3.88, 8.2, 0.38]]}}, "density": {"method": "The volume that VASP's r²SCAN+rVV10 gave after the learned potential's quench.", "known_error": "It was about 4% under the measured density in 32 chalcogenide glasses and films.", "g_per_cm3": 3.48}, "thermal_conductivity": {"method": "Calculated by the harmonic theory of Allen and Feldman, in r²SCAN+rVV10 without spin, by our plane-wave PAW DFT code. That relaxed the cell's atoms again at its volume, to 0.003 eV/Å, and found its force constants by perturbation theory, at 300 eV and Γ. They were interpolated to 4×4×4 wavevectors, with the long-ranged forces of the Born charges. A mode's diffusivity sums its couplings to the others by the heat flux, and we gave that sum's delta function a Gaussian's standard deviation of 0.45 meV, which is four spacings of the lower half of the modes. The modes have Bose–Einstein statistics, and the structure is frozen at every temperature. Anharmonicity, the long free paths of sound waves, any electrons' heat and a film's interfaces are left out.", "known_error": "It usually reads low, and it failed its check on changes. For about 35 chalcogenide glasses and films at room temperature, it gave a median of about 0.75 of the measured value, and 0.6 to 1.15 for eight in ten. Most bulk selenides read about 0.7, as did Ge₂Sb₂Te₅, the best-measured film, while one laboratory's films and two Te-rich glasses mostly read high. It followed the changes among bulk Ge–Ga–Se glasses, but among like tellurides it did worse than assuming none. Other temperatures are unchecked, and many such glasses soften or crystallise below 600 K.", "at_300_k_w_per_m_k": 0.123, "along_x_y_and_z_at_300_k_w_per_m_k": [0.119, 0.139, 0.11], "by_temperature_w_per_m_k": {"100 K": 0.103, "150 K": 0.112, "200 K": 0.117, "250 K": 0.121, "300 K": 0.123, "400 K": 0.125, "500 K": 0.126, "600 K": 0.127}}, "dielectric_response": {"method": "Perturbation theory in r²SCAN+rVV10 by our DFT code, on one shifted k-point, with the ions' part from the harmonic modes at Γ. One soft mode can dominate that part in a cell.", "known_error": "These weren't checked against measurements, and defect levels in a quenched cell's gap can inflate them. In 99 chalcogenide cells the electronic constant was a median 6% above that of a method in VASP, and the static one 9%.", "electronic_dielectric_constant": 4.92, "static_dielectric_constant": 6.34, "mean_born_charges_e": {"As": 1.76, "Se": -0.91, "Si": 2.15}}, "run_times": ["r²SCAN+rVV10 relaxation, perturbation theory with a field and Allen–Feldman sums in our DFT code (102 atoms): 1,069 s on 16 vCPUs (AMD EPYC)."]}